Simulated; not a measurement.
{"step": "Al(CH3)2* + TaI5* → Al(CH3)2I* + TaI4*", "face": "Al₃Ta(110)", "about": "Part of a network of reactions for the thermal atomic layer deposition of Al3Ta on itself. The slab was cut from the crystal at rev-vdW-DF2's lattice (a = 3.846, c = 8.550 Å), and is 8.1 Å thick, with its lowest 57% of atoms held and Al outermost. In rev-vdW-DF2 it had the lowest surface energy of 23 endings of 9 low-index faces that aren't polar, each in its smallest cell, at chemical potentials midway between those of the film's equilibria with its two neighbouring solids. In rev-vdW-DF2's tests of this slab with Cl, CO and an adatom, a finer k-mesh than the energies' moved an energy of adsorption by up to 0.01 eV (0.7%), a wider cell (where the site was the same) by 0.01 eV (0.6%), and more held layers by 0.04 eV (2.3%), where the percentages are of those energies' mean size.", "method": "Plane-wave PAW DFT in our DFT code. rev-vdW-DF2 made the structures and vibrations, from starts that learned potentials proposed, and r²SCAN+rVV10, optB88-vdW and RPBE are single points on those structures. optB88-vdW is close kin to rev-vdW-DF2, so their agreement shows little, and RPBE has no dispersion, so it binds large fragments too weakly. A star marks what is adsorbed. Each fragment is alone in its cell on a clean face, where a film that grows is crowded and rough. Energies are electronic, with no zero-point energy unless they say so. The slab is Al66Ta18, with its lowest 48 atoms held, in a cell of 1.40 nm² by 27.5 Å, with a dipole correction. Its k-mesh is 2×2 shifted for structures and 3×3 for energies, which are extrapolated from a Gaussian smearing of 0.2 eV. Each energy had a search for lower electronic states. rev-vdW-DF2's also tested for a magnet, and the other methods have spin only where it found one. Wavenumbers are with the slab held still, so by the reduced mass the stretch of a bond to one of its atoms is too low, by up to about half where that atom is much the lighter. Reactants and products are each at their lowest found, and apart, from runs that aren't among those timed here. For a metal complex that any cycle doses, a whole silane, H2, O2, O3 and N2O, that is only among the forms in which it lands from the gas. Atoms count as bonded within 1.22 times the sum of their covalent radii plus 0.1 Å, and hollows of different stacking aren't told apart.", "search": "The learned potential PET-MAD began 18 scans and 40 guesses with the bonds half made, and refined the lowest, which it also tried at 24 other places. Another learned potential climbed from 32 copies of the lowest tops. DFT tried 3 of the lowest paths, and a lower one may exist. Moves between sites and conformers are taken to be faster than the step. One calculator jumped between all these structures, which is the likely cause of any warning on its trajectory's energy.", "known_errors": ["Against 15 barriers of small molecules on Ru, Rh, Ir and NiAl, derived from measurements (three are those of functionals that match molecular beams, one of them RPBE), the mean absolute error was 0.41 eV (46% of the mean size) in rev-vdW-DF2, 0.50 (55%) in r²SCAN+rVV10, 0.35 (39%) in optB88-vdW and 0.16 (18%) in RPBE. On average rev-vdW-DF2 put the 7 from the gas 0.56 eV (77%) too low, the 5 splittings on the surface 0.29 eV (31%) too low and the 3 recombinations 0.28 eV (22%) too high. In rev-vdW-DF2, 29 differences between them of over 0.2 eV (0.87 on average) were 58% off, and 86% had the right sign. So rev-vdW-DF2 missed our pass mark (0.2 eV and 25%, with differences under 50% off and 85% right in sign). RPBE met it. Trends between faces are barely tested. No measured case had a halogen, a precursor or a large ligand, or was on Mo or a silicide.", "In all 26 whole reactions that were checked against tabulated enthalpies (of metal halides, carbonyls and RuO₄), all four methods put the way from the gaseous precursor to the film too far uphill, by a mean 1.6 to 1.9 eV a molecule (47% to 57% of the mean size). Their spread doesn't show this error, and how it's shared among the steps is unknown.", "A random 162 steps were searched again on PET-MAD alone, about three times as hard and from another seed. In rev-vdW-DF2 its top was over 0.1 eV lower (about 14% of a typical barrier) in 24, and that much higher in 11. Only 10 of the lower ones were converged saddles that lead to the products, and those were at most 0.5 eV lower.", "As a test of the program alone, VASP made r²SCAN+rVV10 single points on the same structures for 1099 steps of smaller fragments without spin. Its barriers differed from our DFT code's by a mean 0.004 eV (0.6% of their mean size), and by at most 0.03."], "outcome": "The top is a saddle that was converged on DFT's forces, with a negative curvature along its mode. DFT relaxations from its two sides gave the structures before and after it. Those could stop at 0.05 eV/Å, so either may be a shelf and no true minimum.", "top_above_the_reactants_eV": {"rev-vdW-DF2": -0.11, "r²SCAN+rVV10": -0.21, "optB88-vdW": -0.12, "RPBE": 0.06, "range": "0.27 eV, 216% of their mean size (0.10 eV without RPBE)"}, "reaction_energy_eV": {"rev-vdW-DF2": -1.61, "r²SCAN+rVV10": -1.57, "optB88-vdW": -1.55, "RPBE": -1.46, "range": "0.15 eV, 10% of their mean size (0.06 eV without RPBE)", "signs": "agree"}, "rates": {"about": "By transition-state theory, at kT/h over the highest in free energy of the top and the two sides, with no tunnelling, diffusion or count of equivalent paths. Where two fragments meet, a constant is per site, and is to be multiplied by both coverages. The adsorbate's atoms vibrate harmonically on a rigid slab, with imaginary modes and those under 50 cm⁻¹ raised to that, which understates the entropy of what is loosely bound.", "°C": [200, 300, 400], "forward": {"rev-vdW-DF2_zero_point_change_to_the_top_eV": 0.0, "rev-vdW-DF2_prefactor_over_the_top_at_300_°C_per_s": "1.0e+12", "log10_rate_constant_per_s": {"rev-vdW-DF2": [13.0, 13.0, 12.9], "r²SCAN+rVV10": [13.0, 13.1, 13.1], "optB88-vdW": [13.0, 13.1, 12.9], "RPBE": [11.4, 11.5, 11.6], "range": [1.6, 1.6, 1.5], "range_without_RPBE": [0.0, 0.1, 0.2]}}, "backward": {"rev-vdW-DF2_zero_point_change_to_the_top_eV": 0.0, "rev-vdW-DF2_prefactor_over_the_top_at_300_°C_per_s": "2.4e+12", "log10_rate_constant_per_s": {"rev-vdW-DF2": [-3.8, -0.8, 1.2], "r²SCAN+rVV10": [-3.4, -0.4, 1.8], "optB88-vdW": [-3.1, -0.1, 1.7], "RPBE": [-3.8, -1.0, 1.0], "range": [0.7, 0.9, 0.8], "range_without_RPBE": [0.7, 0.7, 0.6]}}}, "in_rev-vdW-DF2": {"apart": {"Al(CH3)2*": "Al to 4 Al and 1 Ta", "TaI5*": "Ta to 3 Al and 1 Ta; I to 2 Al (×2); I to 1 Al (×2)", "Al(CH3)2I*": "Al to 3 Al and 1 Ta; C to 1 Al; I to 1 Al", "TaI4*": "Ta to 4 Al and 1 Ta; I to 2 Al (×2); I to 1 Al (×2)"}, "along_the_path": {"before": {"eV_against_the_top_on_the_structures_mesh": -0.12, "parting_Ta10–I12_Å": 3.0, "forming_Al1–I12_Å": 3.56, "bonded": "Al to 3 Al and 1 Ta; C to 1 Al; Ta to 3 Al and 1 Ta; I to 2 Al (×2); I to 1 Al (×2)"}, "top": {"eV_against_the_top_on_the_structures_mesh": 0.0, "parting_Ta10–I12_Å": 3.55, "forming_Al1–I12_Å": 2.97, "bonded": "Al to 3 Al and 1 Ta; C to 1 Al; Ta to 3 Al and 1 Ta; I to 2 Al; I to 1 Al (×3)"}, "after": {"eV_against_the_top_on_the_structures_mesh": -1.18, "parting_Ta10–I12_Å": 4.74, "forming_Al1–I12_Å": 2.68, "bonded": "Al to 2 Al and 1 Ta; C to 1 Al; Ta to 5 Al and 1 Ta; I to 2 Al; I to 1 Al (×3)"}}, "at_the_top": {"bonds_to_the_slab_Å": {"Al1–Al(s)": [2.67, 2.98, 3.03], "Al1–Ta(s)": [2.75], "C2–Al(s)": [2.16], "Ta10–Al(s)": [2.83, 2.85, 3.12], "Ta10–Ta(s)": [3.54], "I11–Al(s)": [2.7, 3.16], "I12–Al(s)": [2.76], "I14–Al(s)": [2.68], "I15–Al(s)": [2.65]}, "own_bonds_Å": {"Al1–C2": 2.27, "Al1–C6": 1.98, "Ta10–I11": 2.94, "Al1–I12": 2.97, "Ta10–I13": 2.87, "Ta10–I14": 2.91, "Ta10–I15": 2.94}, "bader_charge_e": -2.16, "bader_charges_e": {"Al1": 1.42, "C2": -0.91, "C6": -0.71, "Ta10": 0.83, "I11": -0.58, "I12": -0.66, "I13": -0.45, "I14": -0.59, "I15": -0.59}, "work_function_eV": {"clean": 4.01, "with_it": 4.75}, "d_band_centre_of_the_bonded_atoms_when_clean_eV": 0.47, "moment_of_the_cell_μB": 1.15, "largest_move_of_a_slab_atom_Å": 0.17, "wavenumbers_cm-1": "54i 16 22 30 33 41 44 61 64 70 72 87 91 96 108 119 122 125 133 134 137 139 153 161 170 213 271 378 532 601 624 640 661 1176 1199 1377 1384 1391 1398 2898 2910 2954 2979 3000 3004", "structure_Å": "Al1 0.00 0.00 1.50; C2 1.17 -1.77 2.31; H3 2.07 -1.32 2.75; H4 0.36 -1.74 3.06; H5 1.38 -2.86 2.24; C6 -1.30 0.29 2.96; H7 -0.85 0.13 3.95; H8 -1.69 1.32 2.94; H9 -2.16 -0.39 2.85; Ta10 4.22 4.51 1.86; I11 2.06 6.39 2.56; I12 1.84 2.01 2.69; I13 3.90 4.35 4.71; I14 6.27 6.37 2.77; I15 6.21 2.52 2.73; Ta(s) -0.19 0.21 -1.24; Al(s) 1.21 -1.96 0.16; Al(s) -1.61 -1.95 -0.07; Al(s) 1.16 2.38 0.04; Ta(s) 2.56 4.49 -1.27; Al(s) 5.32 4.48 -1.05; Al(s) 3.91 2.35 0.03; Al(s) 3.91 6.63 0.01; Al(s) 1.13 6.66 0.05; Al(s) 6.63 6.64 0.13; Al(s) 6.64 2.33 0.12"}}, "notes": ["Past the top further bonds part, to give Al(CH3)2I* + TaI3* + I*, so the path doesn't end at the equation's products, and any backward rate follows only from detailed balance.", "In rev-vdW-DF2, r²SCAN+rVV10, optB88-vdW the top lies below the reactants or the products, so the barrier is only the rise to the higher of those."], "notes_on_the_results": {"doubts": ["The minimum just before the top, with the reactants side by side, lies 0.18 eV below them apart, so the barrier from there is that much higher."]}, "run_times": ["a search for a fragment's poses with the learned potential PET-MAD (93 atoms): 493 s on 16 vCPUs (Intel Xeon).", "a search for a step's saddles with the learned potential PET-MAD (99 atoms): 1,532 s on 16 vCPUs (Intel Xeon).", "rev-vdW-DF2 search for a saddle and its ends in our DFT code, with the learned potential PET-MAD choosing the steps, 2 runs (99 atoms): 1,563 to 1,581 s each on 16 vCPUs (AMD EPYC).", "rev-vdW-DF2 relaxation of a slab in our DFT code (84 atoms): 35 s on 16 vCPUs (AMD EPYC).", "rev-vdW-DF2 single point on a slab in our DFT code, with a search for lower electronic states, 3 runs (84 to 99 atoms): 17 to 296 s each on 16 vCPUs (AMD EPYC).", "r²SCAN+rVV10 single point on a slab in our DFT code, with a search for lower electronic states, 2 runs (84 to 99 atoms): 101 to 337 s each on 16 vCPUs (AMD EPYC).", "optB88-vdW single point on a slab in our DFT code, with a search for lower electronic states, 2 runs (84 to 99 atoms): 38 to 391 s each on 16 vCPUs (AMD EPYC, Intel Xeon).", "RPBE single point on a slab in our DFT code, with a search for lower electronic states, 2 runs (84 to 99 atoms): 43 to 186 s each on 16 vCPUs (AMD EPYC).", "searches for saddles and their ends with a learned potential, and not DFT (99 atoms): 13 s on one shared H100.", "rev-vdW-DF2 force constants of an adsorbate by finite differences in our DFT code, 3 runs (99 atoms): 1,396 to 2,072 s each on 16 vCPUs (AMD EPYC, Intel Xeon)."]}